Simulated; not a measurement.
{"formula": "Ag2BiSbTe4", "space_group": "P2/m", "property": "band gap", "method": {"name": "HSE06, without phonons or spin–orbit coupling, but for the values that name the coupling", "program": "dft", "known_error": "In our tests HSE06 closed several narrow gaps, of up to 0.3 eV, and an optical one of 0.75 eV. A zero can also be false where the real crystal has a lower symmetry."}, "notes": ["The calculation keeps the crystal's symmetry, so it could miss a gap that needs orbitals or charges to order, or atoms to pair.", "The remaining notes are on the crystal's structure and ground state.", "r²SCAN+rVV10 puts Cu's and Ag's filled d levels too high, so such a compound's gap is typically 0.6 to 1.1 eV too narrow, and can close."], "values": {"band_gap_eV": 0.0, "band_gap_with_spin_orbit_eV": 0.0}, "structure": {"cell": {"a": 7.376, "b": 4.357, "c": 7.538, "beta": 109.93}, "sites": [["Ag", "1a", 0, 0, 0], ["Ag", "1f", 0, 0.5, 0.5], ["Bi", "1e", 0.5, 0.5, 0], ["Sb", "1g", 0.5, 0, 0.5], ["Te", "2m", 0.2339, 0, 0.7407], ["Te", "2n", 0.2363, 0.5, 0.2494]], "relaxed_in": "r²SCAN+rVV10", "starting_structure": "a calculated one from the Alexandria database"}, "ground_state": {"method": "r²SCAN+rVV10", "program": "dft", "energy_above_hull_meV_per_atom": 16, "band_gap_eV": 0.0, "band_gap_with_spin_orbit_eV": 0.0, "magnetic_order": "none"}, "notes_on_the_results": {"notes": ["The valence and conduction bands overlap, by at least 0.07 eV.", "When HSE06 is made self-consistent with spin–orbit coupling, any gap is still under 0.05 eV."]}, "run_times": {"this_property": ["HSE06 single point with band energies (8 atoms, 72 k-points, bands at 10 k-points): 32 s on 16 vCPUs (AMD EPYC).", "HSE06 single point (8 atoms, 72 k-points): 21 s on 16 vCPUs (AMD EPYC).", "HSE06+SOC single point with band energies (8 atoms, 72 k-points, bands at 2 k-points): 2.5 min on 32 vCPUs (AMD EPYC).", "Together these used 95 vCPU-minutes."]}}